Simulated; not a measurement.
{"material": "Fm-3m HoTe(100) on Fm-3m Rh(100)", "family": "joints between two conductors", "design": {"substrate": "Rh", "film": "HoTe", "fit": 1}, "method": "One abrupt interface between two stoichiometric slabs in vacuum, at 0 K, with the film strained to the substrate. Indices are on the axes of each space group's standard setting. Each crystal was relaxed beforehand in r²SCAN+rVV10 in VASP. The learned potential PET-MAD ranked its faces and endings, and with D3 chose the arrangement, and but for magnetic metals and some other magnets set the film's thinning and inner displacements and each slab's far face, which DFT holds as they are. r²SCAN+rVV10 in our DFT code (PAW, 480 eV, dipole correction) relaxed up to 6 Å on each side of the interface, and the same atoms of each slab alone, for up to three pairs of endings. The values are those of the pair with the highest work of separation less the cost of its two cuts, which is the potential's less what the bare slabs gain in DFT.", "check_against_measurements": {"summary": "The works were compared with published values for 30 pairs. The 6 pairs of solid elements, whose values rest on estimated surface energies, were 0.27 J/m² off (root mean square), but the 24 of a metal on a carbide, nitride or boride, mostly measured as liquid drops and then raised by 28% (the median by which the solid metals' calculated surface energies exceed their liquids' measured surface tensions), were 1.3 J/m² too high on average, and their differences hardly beat predicting none (1.15 against 1.26 J/m²). The work functions of 41 faces, nearly all of elements, were 0.31 eV off, and 0.11 eV too low on average. Works between other compounds, and the distance, are unchecked. About a fifth of the library was added after this comparison: most of its magnets, ordered alloys and semimetals, every crystal of over 24 atoms, and those with Pr, Nd or a noble gas.", "properties": {"work of separation": {"bar": "missed, with an error in a change of 1.18 J/m², against a bar of 0.45 and 1.44 for predicting no change", "least_change_taken_as_resolved": "1.45 J/m²"}, "contact potential": {"bar": "missed, with an error in a change of 0.41 eV, against a bar of 0.30 and 0.82 for predicting no change", "least_change_taken_as_resolved": "0.45 eV"}}}, "known_limit": "Where our DFT code holds a lanthanide's 4f shell in the core, it uses pslibrary's PAW files with an added f projector. That projector was set by agreement with VASP, so a repeat in VASP isn't wholly independent.", "warnings": ["The 4f electrons of Ho are held in the core, as for a trivalent atom, by pslibrary's PAW files with an added f projector that was set by agreement with VASP.", "Nothing tests how far the two crystals would react in time, or whether this interface could be grown. Other faces, endings or oxygen contents can give very different values."], "caution": "Some of these results are doubtful; see the notes after them.", "substrate": {"formula": "Rh", "space_group": "Fm-3m", "lattice_lengths_A": [3.795, 3.795, 3.795], "face": "(100)", "cells_in_the_ending": 1, "outer_planes_before_relaxing": "Rh, Rh at 1.9 Å", "bare_work_function_eV": 5.17}, "film": {"formula": "HoTe", "space_group": "Fm-3m", "lattice_lengths_A": [6.089, 6.089, 6.089], "face": "(100)", "cells_in_the_ending": 1, "outer_planes_before_relaxing": "HoTe, HoTe at 3.0 Å", "on_the_relaxed_bare_face": "each element's outermost atom lies at a depth of 0.0 Å for Te and 0.8 Å for Ho", "note": "The lattice lengths are the unstrained crystal's, and the bare levels the strained film's.", "bare_work_function_eV": 3.43}, "fit": "2 cells of HoTe(100) on 5 of Rh(100), with [010] along [01-3], in 36.0 Å² and 51 atoms; the film is strained by −1.5% and −1.5% in the plane and +0.5% along its normal", "values": {"work_of_separation_J_per_m2": 3.06, "shortest_distance_across_A": 2.55, "contact_potential_eV": -1.74}, "standard_errors": {}, "definitions": {"work_of_separation_J_per_m2": "The energy to part the interface into two relaxed slabs, with the film still strained.", "shortest_distance_across_A": "The shortest distance between an atom of the substrate and one of the film.", "contact_potential_eV": "The film's work function less the substrate's, on the bare faces that join."}, "search": ["the learned potential PET-MAD, with D3's dispersion, relaxed 32 placings, and has a work of separation of 2.71 J/m² for this one", "HoTe ends, before relaxing and in one cell of its face, in HoTe, HoTe at 3.0 Å", "the potential has no spin, and was given Y in place of Ho"], "other_endings": [], "bonding": "shortest distance across 2.55 Å (Ho–Rh, the film's atom first); contacts within 1.17 times their covalent radii and 0.7 Å of both atoms' shortest: Ho–Rh 19.4 per nm² at 2.55–3.20 Å, Te–Rh 11.1 per nm² at 2.61–2.76 Å", "structure": {"cell_A": [[2.683, 5.366, 0.0], [-5.366, 2.683, 0.0], [0.0, 0.0, 38.4]], "symbols": "Rh Rh Rh Rh Rh Rh Rh Rh Rh Rh Rh Rh Rh Rh Rh Rh Rh Rh Rh Rh Rh Rh Rh Rh Rh Rh Rh Rh Rh Rh Rh Rh Rh Rh Rh Ho Te Ho Te Ho Te Ho Te Ho Te Ho Te Ho Te Ho Te", "substrate_atoms": 35, "positions_from_the_learned_potential_A": [[0.01, 5.36, 7.46], [-1.34, 4.02, 9.27], [-2.68, 2.68, 11.16], [-1.34, 4.02, 13.06], [-2.68, 2.68, 14.94], [-1.35, 4.03, 16.87], [-2.72, 2.73, 18.77], [-2.68, 2.68, 7.46], [-1.34, 6.71, 9.27], [-2.68, 5.37, 11.16], [-1.34, 6.71, 13.06], [-2.69, 5.36, 14.95], [-1.33, 6.68, 16.83], [-2.65, 5.38, 18.69], [-2.68, 5.36, 7.46], [-4.02, 4.02, 9.27], [-5.37, 2.68, 11.16], [-4.02, 4.02, 13.06], [-2.68, 8.05, 14.97], [-4.0, 4.02, 16.84], [2.67, 5.36, 18.55], [-2.68, 8.05, 7.46], [1.34, 4.02, 9.27], [0.0, 2.68, 11.16], [1.34, 4.02, 13.06], [-0.0, 2.68, 14.93], [1.29, 4.01, 16.82], [-0.02, 2.65, 18.77], [0.01, 2.68, 7.46], [-1.34, 1.34, 9.27], [0.0, 5.37, 11.16], [-1.34, 1.34, 13.06], [0.0, 5.37, 14.95], [-1.33, 1.4, 16.83], [0.02, 5.35, 18.7], [-2.45, 1.64, 30.14], [-5.13, 2.98, 30.94], [-5.13, 2.98, 27.83], [-2.45, 1.64, 27.12], [-2.46, 1.67, 23.99], [-5.15, 2.98, 24.35], [-4.91, 3.16, 21.08], [-2.43, 1.42, 21.05], [-3.79, 5.67, 30.14], [-1.11, 4.33, 30.94], [-1.11, 4.32, 27.83], [-3.79, 5.67, 27.12], [-3.76, 5.64, 23.97], [-1.08, 4.32, 24.32], [-1.28, 4.19, 20.97], [1.59, 3.24, 21.02]], "relaxed_positions_A": [[0.01, 5.36, 7.46], [-1.34, 4.02, 9.27], [-2.68, 2.68, 11.16], [-1.34, 4.02, 13.06], [-2.68, 2.68, 14.95], [-1.34, 4.03, 16.86], [-2.72, 2.73, 18.8], [-2.68, 2.68, 7.46], [-1.34, 6.71, 9.27], [-2.68, 5.37, 11.16], [-1.34, 6.71, 13.06], [-2.68, 5.36, 14.95], [-1.33, 6.69, 16.84], [-2.64, 5.39, 18.71], [-2.68, 5.36, 7.46], [-4.02, 4.02, 9.27], [-5.37, 2.68, 11.16], [-4.02, 4.02, 13.06], [-2.68, 8.04, 14.97], [-4.0, 4.02, 16.84], [2.67, 5.37, 18.57], [-2.68, 8.05, 7.46], [1.34, 4.02, 9.27], [0.0, 2.68, 11.16], [1.34, 4.02, 13.06], [-0.0, 2.68, 14.94], [1.3, 4.01, 16.83], [-0.02, 2.65, 18.81], [0.01, 2.68, 7.46], [-1.34, 1.34, 9.27], [0.0, 5.37, 11.16], [-1.34, 1.34, 13.06], [-0.0, 5.37, 14.95], [-1.33, 1.39, 16.83], [0.02, 5.35, 18.72], [-2.47, 1.61, 30.03], [-5.15, 2.95, 30.83], [-5.15, 2.95, 27.72], [-2.47, 1.61, 27.0], [-2.47, 1.61, 23.93], [-5.14, 2.96, 24.3], [-4.94, 3.1, 21.05], [-2.45, 1.4, 21.03], [-3.81, 5.63, 30.03], [-1.13, 4.29, 30.83], [-1.13, 4.29, 27.72], [-3.81, 5.64, 27.0], [-3.81, 5.65, 23.92], [-1.13, 4.29, 24.26], [-1.28, 4.15, 20.93], [1.56, 3.17, 21.01]], "largest_force_eV_per_A": 0.02}, "notes_on_the_results": {"warnings": ["In the joined cell, through much of the slab of HoTe, some distances between neighbours have changed by about 0.4 Å beyond any strain, so it may no longer have the structure that is named."]}, "run_times": ["structure search with the learned potential PET-MAD and D3 (51 atoms): 86 s on 16 vCPUs (AMD EPYC).", "r²SCAN+rVV10 relaxation of a slab in our DFT code, 3 runs (16 to 51 atoms): 40 to 195 s each on 16 vCPUs (AMD EPYC, Intel Xeon).", "r²SCAN+rVV10 single point of a slab in our DFT code, 3 runs (16 to 51 atoms): 13 to 91 s each on 16 vCPUs (AMD EPYC)."]}